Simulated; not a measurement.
{"formula": "NbP2", "space_group": "C2/m", "property": "Seebeck coefficient against doping and temperature", "of": {"carriers": "holes"}, "method": {"name": "Boltzmann equation at a constant relaxation time, on HSE06's bands with spin–orbit coupling, as our own script fitted them to its levels and r²SCAN's", "program": "The DFT code and BoltzTraP2 26.3.1", "known_error": "In our tests on five undoped semimetals at 300 K, it had the wrong sign in two, and missed the measured coefficients by 8 to 79 μV/K, while it gave another, Fe₂VAl, a false gap of about 1 eV. In later tests with the DFT code on ScAs and WSi₂, whose bands overlap by over 1 eV, it had the right signs, and missed their small coefficients by up to 7 μV/K. Our only test on a doped crystal whose bands overlap by over 0.1 eV in r²SCAN was Cu₃SbSe₄, which is really a semiconductor, and there it missed measured coefficients by up to 370 μV/K."}, "notes": ["BoltzTraP2 interpolated the bands from 568 k-points that symmetry leaves distinct, and misses further points near the edges by about 6 meV.", "Each mass is that of one parabolic band with as many holes and the same conductivity or Seebeck coefficient. Those are of the holes alone, and count the undoped crystal's own among them.", "The values without an axis are for grains of all orientations side by side. In so low a symmetry the axes are the conductivity's principal ones, which are found anew at each doping and temperature.", "While one sign of carrier conducts, the coefficient depends on how the relaxation time changes with energy, and not on its length. The second set of values has scattering in proportion to the density of states, which in doped crystals missed measurements by more, nearly always falling short, and sometimes had the wrong sign. Among undoped semimetals it had the measured sign in CoSi, NbP, NbAs, TaAs and ScAs, but on r²SCAN's bands not in Fe₂VAl.", "Doping only moves the Fermi level in the static crystal's bands, which is crude at 10²¹ per cm³. Phonon drag and polarons are left out, and whether the crystal can be so doped or so heated isn't calculated."], "caution": "Some of these results are doubtful; see the notes after them.", "values": {"net_doping_per_cm3": [1e+18, 1e+19, 1e+20, 1e+21], "seebeck_coefficient_microvolt_per_K": {"300 K": [25, 28, 44, 30], "600 K": [19, 24, 58, 56], "900 K": [5, 9, 42, 75]}, "seebeck_coefficient_with_scattering_by_density_of_states_microvolt_per_K": {"300 K": [-32, -31, -23, 23], "600 K": [-41, -41, -41, 25], "900 K": [-36, -36, -39, 11]}, "seebeck_coefficient_by_axis_microvolt_per_K": {"best conducting": {"300 K": [-1, 2, 23, 26], "600 K": [-19, -15, 17, 44], "900 K": [-35, -32, -6, 53]}, "second": {"300 K": [66, 68, 70, 33], "600 K": [70, 75, 102, 62], "900 K": [49, 54, 90, 85]}, "third": {"300 K": [89, 88, 71, 34], "600 K": [118, 120, 122, 66], "900 K": [108, 112, 132, 93]}}, "conductivity_over_relaxation_time_1e18_per_ohm_m_s": {"300 K": [17, 18, 23, 71], "600 K": [21, 21, 24, 70], "900 K": [27, 27, 29, 67]}, "conductivity_over_relaxation_time_by_axis_1e18_per_ohm_m_s": {"best conducting": {"300 K": [34, 34, 38, 87], "600 K": [41, 41, 41, 84], "900 K": [51, 51, 49, 80]}, "second": {"300 K": [11, 12, 19, 73], "600 K": [14, 15, 20, 72], "900 K": [20, 20, 23, 70]}, "third": {"300 K": [6.5, 7.0, 12, 54], "600 K": [8.3, 8.6, 13, 53], "900 K": [11, 12, 14, 51]}}, "undoped_seebeck_coefficient_microvolt_per_K": {"300 K": 24, "600 K": 19, "900 K": 5}, "undoped_seebeck_coefficient_with_scattering_by_density_of_states_microvolt_per_K": {"300 K": -32, "600 K": -40, "900 K": -36}, "undoped_seebeck_coefficient_by_axis_microvolt_per_K": {"best conducting": {"300 K": -2, "600 K": -19, "900 K": -35}, "second": {"300 K": 65, "600 K": 69, "900 K": 48}, "third": {"300 K": 89, "600 K": 118, "900 K": 108}}, "undoped_conductivity_over_relaxation_time_1e18_per_ohm_m_s": {"300 K": 17, "600 K": 21, "900 K": 27}, "undoped_conductivity_over_relaxation_time_by_axis_1e18_per_ohm_m_s": {"best conducting": {"300 K": 34, "600 K": 41, "900 K": 51}, "second": {"300 K": 11, "600 K": 14, "900 K": 20}, "third": {"300 K": 6.5, "600 K": 8.2, "900 K": 11}}, "undoped_carriers_of_each_sign_per_cm3": {"300 K": 4.1e+19, "600 K": 6.6e+19, "900 K": 1.1e+20}, "fermi_level_below_the_valence_band_top_eV": {"300 K": [0.07, 0.08, 0.12, 0.32], "600 K": [0.05, 0.05, 0.1, 0.31], "900 K": [0.03, 0.03, 0.07, 0.3]}, "conductivity_mass_in_electron_masses": {"300 K": [0.14, 0.14, 0.18, 0.4], "600 K": [0.2, 0.21, 0.23, 0.41], "900 K": [0.27, 0.27, 0.29, 0.43]}, "seebeck_mass_in_electron_masses": {"300 K": [0.59, 0.6, 0.69, 1.0], "600 K": [0.74, 0.75, 0.8, 0.98], "900 K": [0.85, 0.86, 0.88, 0.97]}, "highest_power_factor_over_relaxation_time_1e10_W_per_m_K2_s": {"300 K": 8.8, "600 K": 25, "900 K": 38}, "doping_at_that_power_factor_per_cm3": {"300 K": 5e+20, "600 K": 6e+20, "900 K": 8e+20}, "seebeck_coefficient_at_that_power_factor_microvolt_per_K": {"300 K": 45, "600 K": 70, "900 K": 80}, "overlap_of_these_bands_eV": 0.21}, "structure": {"cell": {"a": 8.874, "b": 3.294, "c": 7.558, "beta": 119.06}, "sites": [["Nb", "4i", 0.1598, 0, 0.2008], ["P", "4i", 0.1332, 0, 0.5265], ["P", "4i", 0.4032, 0, 0.0988]], "relaxed_in": "r²SCAN", "starting_structure": "a calculated one from the Materials Project"}, "ground_state": {"method": "r²SCAN", "program": "dft", "energy_above_hull_meV_per_atom": 0, "magnetic_order": "none"}, "notes_on_the_results": {"notes": ["The bands are r²SCAN's, corrected by a fit to HSE06's own levels at 92 k-points. Near the edges the fit misses a point that is left out of it by about 14 meV, on average.", "The bands have an overlap of 0.21 eV, against an overlap of 0.24 eV in r²SCAN with spin–orbit coupling. A narrow gap or an overlap can change much with the method, and these results with it.", "Within 0.3 eV of their top, the valence bands have maxima at a point near k = (0.64, 0.09, −0.75) (4 valleys), at the zone-boundary point k = (1, 0, −0.5) (one valley, 0.06 eV lower), at a point near k = (1, 0.13, 0) (2 valleys, 0.07 eV lower), at the zone-boundary point k = (1, 0, 0) (one valley, 0.18 eV lower) and further off at other points. Here k is in the reciprocal axes of the conventional cell. Valleys with a barrier of under 15 meV between them count as one.", "If the real crystal has a gap, even HSE06 may leave it too narrow or closed, since the structure was relaxed without one, which can move the bonds that set it.", "The undoped crystal's own electrons and holes change the coefficient by 10 μV/K or more up to 10²⁰ per cm³ at 300 K, up to 10²⁰ at 600 K and up to 10²⁰ at 900 K, and the second set's often at heavier doping and lower temperature too. Those values hang on the overlap, and on giving electrons and holes the same relaxation time.", "The undoped values hang on the overlap, and the coefficient above all on the assumption that electrons and holes have the same relaxation time. At 300, 600 and 900 K the two sets disagree even in its sign, so the bands alone don't settle it.", "The highest power factor is sought among the dopings of 10¹⁷ to 10²¹ per cm³ that give the coefficient the carriers' own sign, and leave the Fermi level within 0.5 eV of the overlap. At 300, 600 and 900 K its coefficient is under 100 μV/K in size, so the carriers' own conduction of heat would leave a poor thermoelectric."]}, "run_times": {"this_property": ["r²SCAN+SOC single point with band energies, 7 runs (6 atoms, 675 k-points): from 9 s (bands at 31 k-points) to 20 s (bands at 147 k-points) on 16 vCPUs (AMD EPYC), summing to 1.9 min.", "Gaussian-process model of a hybrid's correction to the bands, 4 runs: 1 to 2 s each on 4 vCPUs (AMD EPYC), summing to 7 s.", "HSE06+SOC single point with band energies, 3 runs (6 atoms, 100 k-points, light settings): from 55 s (bands at 23 k-points) to 76 s (bands at 19 k-points) on 16 vCPUs (AMD EPYC), summing to 3.3 min.", "BoltzTraP2, band interpolation and Boltzmann transport (6 atoms, 5 bands, 568 irreducible k-points): 8 s on 4 vCPUs (AMD EPYC).", "BoltzTraP2, band interpolation and search for valleys (6 atoms, 5 bands, 568 irreducible k-points): 8 s on 4 vCPUs (AMD EPYC).", "Together these used 84 vCPU-minutes."]}}